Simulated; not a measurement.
{"material": "Cu₃Au(111) on RhSi(110) (FeSi structure)", "family": "metal films on silicides and a germanide", "design": {"metal": "Cu3Au(111)", "substrate": "RhSi(110)"}, "interface": "Cu₃Au(111) on RhSi(110) (FeSi structure)", "metal_structure": "L1₂", "model": "A clean film on a clean face, at 0 K. It is strained to a common cell with at least six of its atoms to a layer, and never to a smaller one or a multiple of that, even where the two lattices match, so it usually meets the face at many different sites. The work of adhesion is the work to part them, or twice the metal's surface energy if that is less. The contact angle follows from it by the Young–Dupré equation.", "method": "r²SCAN+rVV10 with PAW at 450 eV, in the DFT code. The learned potential PET-MAD searched for the face's reconstruction and the film's placing, and DFT relaxed the lowest that it found, with the ceramic's lower half held and the film's outer layers rigid. There is no dipole correction. Each material's crystal and surface energy, and an insulator's band edges, were calculated once beforehand, and aren't among this design's timed runs.", "check_against_measurements": {"summary": "No measurement of wetting was found for these crystals, so the values are unchecked. On insulating oxides and halides, the same method's changes were 0.73 J/m² off, against 0.84 for predicting none.", "properties": {}}, "warnings": ["The film is perfectly ordered, and none of its elements is let gather at a face. Its contact angle is only formal."], "work_of_adhesion_J_per_m2": 2.71, "work_to_part_J_per_m2": 2.71, "work_to_part_before_sides_relax_J_per_m2": 2.97, "work_to_part_by_PET_MAD_J_per_m2": 2.26, "given_back_as_sides_relax_J_per_m2": {"film": 0.18, "ceramic": 0.07}, "contact_angle_degrees": 48, "metal_surface_energy_J_per_m2": 1.63, "ceramic_surface_energy_mean_of_both_faces_J_per_m2": 1.93, "first_layer_above_highest_ceramic_atom_angstrom": 1.63, "first_layer_to_nearest_ceramic_atom": {"Au–Si": {"least_angstrom": 2.36, "mean_angstrom": 2.62, "film_atoms": 5, "film_atoms_near_the_least": 3, "near_means_within_angstrom": 0.35}, "Au–Rh": {"least_angstrom": 2.75, "mean_angstrom": 2.86, "film_atoms": 5, "film_atoms_near_the_least": 5, "near_means_within_angstrom": 0.35}, "Cu–Si": {"least_angstrom": 2.29, "mean_angstrom": 2.43, "film_atoms": 15, "film_atoms_near_the_least": 13, "near_means_within_angstrom": 0.35}, "Cu–Rh": {"least_angstrom": 2.59, "mean_angstrom": 2.83, "film_atoms": 15, "film_atoms_near_the_least": 12, "near_means_within_angstrom": 0.35}}, "in_the_top_angstrom_of_a_cell_of_the_bare_face": "2 Si and 1 Rh", "area_angstrom2": 123.5, "film_principal_strains": [0.0267, 0.0059], "angle_as_laid_between_film_shortest_in_plane_bond_and_face_shortest_repeat_degrees": 29.5, "k_mesh": [3, 2, 1], "crystals": ["RhSi is indexed in P213, with a = 4.672 Å, as DFT relaxed it. It started from the Materials Project's entry mp-1483, which PET-MAD relaxed first.", "Cu₃Au is indexed in Pm-3m, with a = 3.716 Å, as DFT relaxed it. It started from the Crystallography Open Database's entry 9013496, which PET-MAD relaxed first."], "structure_relaxed_by_PET_MAD": {"cell_angstrom": [[0.0, -9.345, 0.0], [13.216, -4.672, 0.0], [0.0, 0.0, 28.353]], "elements": ["Si", "Si", "Si", "Si", "Si", "Si", "Si", "Si", "Rh", "Rh", "Rh", "Rh", "Rh", "Rh", "Rh", "Rh", "Rh", "Rh", "Rh", "Rh", "Si", "Si", "Si", "Si", "Rh", "Rh", "Rh", "Rh", "Si", "Si", "Si", "Si", "Si", "Si", "Si", "Si", "Si", "Si", "Si", "Si", "Rh", "Rh", "Rh", "Rh", "Rh", "Rh", "Rh", "Rh", "Rh", "Rh", "Rh", "Rh", "Si", "Si", "Si", "Si", "Rh", "Rh", "Rh", "Rh", "Si", "Si", "Si", "Si", "Si", "Si", "Si", "Si", "Si", "Si", "Si", "Si", "Rh", "Rh", "Rh", "Rh", "Rh", "Rh", "Rh", "Rh", "Rh", "Rh", "Rh", "Rh", "Si", "Si", "Si", "Si", "Rh", "Rh", "Rh", "Rh", "Si", "Si", "Si", "Si", "Cu", "Cu", "Cu", "Cu", "Cu", "Cu", "Cu", "Cu", "Cu", "Cu", "Cu", "Cu", "Cu", "Cu", "Cu", "Au", "Au", "Au", "Au", "Au", "Cu", "Cu", "Cu", "Cu", "Cu", "Cu", "Cu", "Cu", "Cu", "Cu", "Cu", "Cu", "Cu", "Cu", "Cu", "Au", "Au", "Au", "Au", "Au", "Cu", "Cu", "Cu", "Cu", "Cu", "Cu", "Cu", "Cu", "Cu", "Cu", "Cu", "Cu", "Cu", "Cu", "Cu", "Au", "Au", "Au", "Au", "Au", "Cu", "Cu", "Cu", "Cu", "Cu", "Cu", "Cu", "Cu", "Cu", "Cu", "Cu", "Cu", "Cu", "Cu", "Cu", "Au", "Au", "Au", "Au", "Au"], "positions_angstrom": [[4.841, -6.336, 5.5], [4.841, -11.009, 5.5], [11.449, -6.336, 5.5], [11.449, -11.009, 5.5], [2.223, -5.357, 6.058], [2.223, -10.029, 6.058], [8.831, -5.357, 6.058], [8.831, -10.029, 6.058], [4.255, -8.683, 6.05], [4.255, -4.011, 6.05], [10.863, -8.683, 6.05], [10.863, -4.011, 6.05], [1.717, -7.642, 6.742], [1.717, -2.969, 6.742], [8.325, -7.642, 6.742], [8.325, -2.97, 6.742], [6.594, -5.39, 6.918], [6.594, -10.062, 6.918], [13.202, -5.39, 6.918], [13.202, -10.062, 6.918], [6.052, -7.778, 7.457], [6.052, -3.106, 7.457], [12.66, -7.778, 7.457], [12.66, -12.451, 7.457], [4.0, -6.316, 7.741], [4.0, -1.643, 7.741], [10.608, -6.316, 7.741], [10.608, -10.988, 7.741], [3.304, -8.626, 8.247], [3.304, -3.954, 8.247], [9.912, -8.626, 8.247], [9.912, -3.954, 8.247], [1.62, -6.289, 8.676], [1.62, -1.616, 8.676], [8.228, -6.289, 8.676], [8.228, -10.961, 8.676], [5.57, -5.423, 9.295], [5.57, -10.096, 9.295], [12.178, -5.423, 9.295], [12.178, -10.096, 9.295], [0.959, -8.705, 9.315], [0.959, -4.033, 9.315], [7.567, -8.705, 9.315], [7.567, -4.033, 9.315], [4.956, -7.722, 9.936], [4.956, -3.05, 9.936], [11.564, -7.722, 9.936], [11.564, -12.395, 9.936], [3.284, -5.4, 10.314], [3.285, -10.072, 10.303], [9.896, -5.391, 10.321], [9.899, -10.061, 10.319], [2.689, -7.773, 10.944], [2.688, -3.096, 10.94], [9.297, -7.765, 10.921], [9.297, -12.433, 10.915], [0.68, -6.366, 10.988], [0.679, -1.688, 10.986], [7.271, -6.354, 10.935], [7.274, -11.03, 10.931], [6.604, -8.625, 11.56], [6.609, -3.956, 11.569], [0.029, -3.969, 11.596], [0.042, -8.64, 11.603], [4.952, -6.29, 11.989], [4.942, -10.969, 12.001], [11.573, -6.256, 11.98], [11.571, -10.926, 11.991], [2.207, -5.481, 12.768], [2.199, -10.135, 12.783], [8.808, -5.418, 12.666], [8.804, -10.088, 12.672], [4.221, -8.682, 12.539], [4.243, -3.986, 12.539], [10.897, -8.621, 12.548], [10.909, -3.934, 12.532], [1.619, -7.736, 13.415], [1.6, -3.058, 13.384], [8.25, -7.709, 13.275], [8.246, -3.042, 13.273], [6.572, -5.327, 13.557], [6.565, -9.997, 13.524], [13.159, -5.34, 13.62], [13.165, -10.029, 13.611], [6.123, -7.748, 14.306], [6.12, -3.081, 14.324], [12.537, -7.739, 14.225], [12.535, -12.412, 14.248], [4.044, -6.42, 14.213], [4.04, -1.722, 14.269], [10.544, -6.272, 14.177], [10.511, -10.923, 14.206], [3.371, -8.696, 14.734], [3.303, -4.016, 14.672], [9.885, -8.576, 14.733], [9.924, -3.889, 14.674], [15.987, -16.622, 16.493], [13.41, -21.288, 16.381], [24.092, -21.325, 16.554], [21.271, -16.774, 16.088], [18.709, -21.325, 16.497], [18.596, -16.671, 16.496], [15.91, -21.269, 16.491], [13.388, -16.606, 16.357], [23.969, -26.048, 16.545], [21.295, -21.474, 16.092], [17.346, -23.827, 16.61], [14.707, -18.963, 16.182], [12.023, -14.288, 16.14], [22.602, -23.941, 16.539], [19.924, -19.009, 16.246], [17.35, -19.071, 16.639], [14.661, -14.31, 16.276], [12.105, -19.001, 16.317], [22.524, -19.193, 16.563], [19.963, -23.74, 16.343], [15.962, -19.859, 18.639], [13.343, -15.194, 18.485], [23.99, -24.514, 18.597], [21.226, -19.927, 18.585], [18.69, -15.179, 18.618], [18.657, -19.864, 18.653], [15.931, -15.152, 18.604], [13.372, -19.864, 18.511], [23.93, -19.864, 18.633], [21.264, -24.568, 18.544], [17.326, -17.486, 18.637], [14.676, -22.21, 18.546], [12.047, -17.568, 18.582], [22.604, -17.517, 18.573], [19.976, -22.243, 18.538], [17.325, -22.184, 18.593], [14.669, -17.531, 18.54], [12.058, -12.889, 18.56], [22.59, -22.208, 18.536], [19.995, -17.552, 18.509], [18.641, -18.338, 20.708], [15.998, -23.011, 20.708], [13.354, -18.338, 20.708], [23.927, -18.338, 20.708], [21.284, -23.011, 20.708], [15.998, -18.338, 20.708], [13.354, -13.666, 20.708], [23.927, -23.011, 20.708], [21.284, -18.338, 20.708], [18.641, -23.011, 20.708], [17.319, -20.675, 20.708], [14.676, -16.002, 20.708], [12.033, -20.675, 20.708], [22.606, -20.675, 20.708], [19.962, -16.002, 20.708], [17.319, -16.002, 20.708], [14.676, -20.675, 20.708], [12.033, -16.002, 20.708], [22.606, -25.347, 20.708], [19.962, -20.675, 20.708], [15.998, -16.781, 22.853], [13.354, -21.453, 22.853], [23.927, -21.453, 22.853], [21.284, -16.781, 22.853], [18.641, -21.453, 22.853], [18.641, -16.781, 22.853], [15.998, -21.453, 22.853], [13.354, -16.781, 22.853], [23.927, -26.126, 22.853], [21.284, -21.453, 22.853], [17.319, -23.79, 22.853], [14.676, -19.117, 22.853], [12.033, -14.445, 22.853], [22.606, -23.79, 22.853], [19.962, -19.117, 22.853], [17.319, -19.117, 22.853], [14.676, -14.445, 22.853], [12.033, -19.117, 22.853], [22.606, -19.117, 22.853], [19.962, -23.79, 22.853]]}, "structure_relaxed_by_DFT": {"cell_angstrom": [[0.0, -9.345, 0.0], [13.216, -4.672, 0.0], [0.0, 0.0, 28.353]], "elements": ["Si", "Si", "Si", "Si", "Si", "Si", "Si", "Si", "Rh", "Rh", "Rh", "Rh", "Rh", "Rh", "Rh", "Rh", "Rh", "Rh", "Rh", "Rh", "Si", "Si", "Si", "Si", "Rh", "Rh", "Rh", "Rh", "Si", "Si", "Si", "Si", "Si", "Si", "Si", "Si", "Si", "Si", "Si", "Si", "Rh", "Rh", "Rh", "Rh", "Rh", "Rh", "Rh", "Rh", "Rh", "Rh", "Rh", "Rh", "Si", "Si", "Si", "Si", "Rh", "Rh", "Rh", "Rh", "Si", "Si", "Si", "Si", "Si", "Si", "Si", "Si", "Si", "Si", "Si", "Si", "Rh", "Rh", "Rh", "Rh", "Rh", "Rh", "Rh", "Rh", "Rh", "Rh", "Rh", "Rh", "Si", "Si", "Si", "Si", "Rh", "Rh", "Rh", "Rh", "Si", "Si", "Si", "Si", "Cu", "Cu", "Cu", "Cu", "Cu", "Cu", "Cu", "Cu", "Cu", "Cu", "Cu", "Cu", "Cu", "Cu", "Cu", "Au", "Au", "Au", "Au", "Au", "Cu", "Cu", "Cu", "Cu", "Cu", "Cu", "Cu", "Cu", "Cu", "Cu", "Cu", "Cu", "Cu", "Cu", "Cu", "Au", "Au", "Au", "Au", "Au", "Cu", "Cu", "Cu", "Cu", "Cu", "Cu", "Cu", "Cu", "Cu", "Cu", "Cu", "Cu", "Cu", "Cu", "Cu", "Au", "Au", "Au", "Au", "Au", "Cu", "Cu", "Cu", "Cu", "Cu", "Cu", "Cu", "Cu", "Cu", "Cu", "Cu", "Cu", "Cu", "Cu", "Cu", "Au", "Au", "Au", "Au", "Au"], "positions_angstrom": [[4.841, -6.336, 5.5], [4.841, -11.009, 5.5], [11.449, -6.336, 5.5], [11.449, -11.009, 5.5], [2.223, -5.357, 6.058], [2.223, -10.029, 6.058], [8.831, -5.357, 6.058], [8.831, -10.029, 6.058], [4.255, -8.683, 6.05], [4.255, -4.011, 6.05], [10.863, -8.683, 6.05], [10.863, -4.011, 6.05], [1.717, -7.642, 6.742], [1.717, -2.969, 6.742], [8.325, -7.642, 6.742], [8.325, -2.97, 6.742], [6.594, -5.39, 6.918], [6.594, -10.062, 6.918], [13.202, -5.39, 6.918], [13.202, -10.062, 6.918], [6.052, -7.778, 7.457], [6.052, -3.106, 7.457], [12.66, -7.778, 7.457], [12.66, -12.451, 7.457], [4.0, -6.316, 7.741], [4.0, -1.643, 7.741], [10.608, -6.316, 7.741], [10.608, -10.988, 7.741], [3.304, -8.626, 8.247], [3.304, -3.954, 8.247], [9.912, -8.626, 8.247], [9.912, -3.954, 8.247], [1.62, -6.289, 8.676], [1.62, -1.616, 8.676], [8.228, -6.289, 8.676], [8.228, -10.961, 8.676], [5.57, -5.423, 9.295], [5.57, -10.096, 9.295], [12.178, -5.423, 9.295], [12.178, -10.096, 9.295], [0.959, -8.705, 9.315], [0.959, -4.033, 9.315], [7.567, -8.705, 9.315], [7.567, -4.033, 9.315], [4.956, -7.722, 9.936], [4.956, -3.05, 9.936], [11.564, -7.722, 9.936], [11.564, -12.395, 9.936], [3.291, -5.403, 10.32], [3.292, -10.074, 10.314], [9.898, -5.395, 10.318], [9.899, -10.065, 10.32], [2.691, -7.771, 10.935], [2.688, -3.096, 10.926], [9.302, -7.765, 10.916], [9.3, -12.435, 10.905], [0.678, -6.36, 10.966], [0.678, -1.682, 10.966], [7.274, -6.358, 10.925], [7.275, -11.028, 10.921], [6.61, -8.625, 11.548], [6.613, -3.953, 11.551], [0.032, -3.967, 11.584], [0.043, -8.638, 11.588], [4.96, -6.288, 11.983], [4.959, -10.962, 11.991], [11.588, -6.265, 11.969], [11.583, -10.935, 11.977], [2.214, -5.469, 12.755], [2.214, -10.127, 12.755], [8.819, -5.41, 12.642], [8.819, -10.079, 12.651], [4.247, -8.669, 12.532], [4.256, -3.98, 12.526], [10.908, -8.632, 12.536], [10.914, -3.951, 12.513], [1.638, -7.732, 13.374], [1.612, -3.049, 13.347], [8.267, -7.7, 13.25], [8.265, -3.032, 13.24], [6.592, -5.303, 13.514], [6.593, -9.977, 13.5], [13.169, -5.325, 13.59], [13.176, -10.014, 13.58], [6.147, -7.727, 14.279], [6.137, -3.068, 14.274], [12.564, -7.735, 14.217], [12.561, -12.407, 14.216], [4.061, -6.409, 14.203], [4.056, -1.705, 14.243], [10.556, -6.285, 14.151], [10.52, -10.94, 14.178], [3.379, -8.688, 14.714], [3.313, -3.991, 14.647], [9.894, -8.598, 14.714], [9.93, -3.904, 14.654], [15.959, -16.626, 16.438], [13.371, -21.327, 16.35], [24.091, -21.347, 16.517], [21.261, -16.802, 16.039], [18.702, -21.339, 16.459], [18.595, -16.686, 16.439], [15.873, -21.286, 16.436], [13.373, -16.646, 16.344], [23.93, -26.069, 16.514], [21.3, -21.521, 16.062], [17.308, -23.848, 16.568], [14.69, -18.992, 16.096], [12.015, -14.303, 16.072], [22.58, -23.97, 16.492], [19.903, -19.067, 16.195], [17.315, -19.08, 16.596], [14.645, -14.334, 16.185], [12.083, -19.029, 16.235], [22.514, -19.232, 16.512], [19.933, -23.762, 16.286], [15.93, -19.868, 18.556], [13.332, -15.194, 18.408], [23.985, -24.521, 18.518], [21.199, -19.934, 18.504], [18.677, -15.181, 18.536], [18.65, -19.865, 18.568], [15.903, -15.153, 18.524], [13.358, -19.866, 18.432], [23.933, -19.871, 18.554], [21.246, -24.572, 18.477], [17.32, -17.471, 18.547], [14.66, -22.222, 18.47], [12.038, -17.591, 18.509], [22.589, -17.521, 18.496], [19.959, -22.251, 18.461], [17.307, -22.178, 18.512], [14.659, -17.539, 18.468], [12.048, -12.903, 18.488], [22.567, -22.205, 18.458], [19.988, -17.556, 18.424], [18.638, -18.343, 20.604], [15.995, -23.016, 20.604], [13.352, -18.343, 20.604], [23.925, -18.343, 20.604], [21.282, -23.016, 20.604], [15.995, -18.343, 20.604], [13.352, -13.671, 20.604], [23.925, -23.016, 20.604], [21.282, -18.343, 20.604], [18.638, -23.016, 20.604], [17.317, -20.68, 20.604], [14.674, -16.007, 20.604], [12.031, -20.68, 20.604], [22.603, -20.68, 20.604], [19.96, -16.007, 20.604], [17.317, -16.007, 20.604], [14.674, -20.68, 20.604], [12.031, -16.007, 20.604], [22.603, -25.352, 20.604], [19.96, -20.68, 20.604], [15.995, -16.786, 22.75], [13.352, -21.458, 22.75], [23.925, -21.458, 22.75], [21.282, -16.786, 22.75], [18.638, -21.458, 22.75], [18.638, -16.786, 22.75], [15.995, -21.458, 22.75], [13.352, -16.786, 22.75], [23.925, -26.131, 22.75], [21.282, -21.458, 22.75], [17.317, -23.794, 22.75], [14.674, -19.122, 22.75], [12.031, -14.45, 22.75], [22.603, -23.794, 22.75], [19.96, -19.122, 22.75], [17.317, -19.122, 22.75], [14.674, -14.45, 22.75], [12.031, -19.122, 22.75], [22.603, -19.122, 22.75], [19.96, -23.794, 22.75]]}, "run_times": ["search of a film's placings with PET-MAD (176 atoms): 161 s on 16 vCPUs (AMD EPYC).", "r²SCAN+rVV10 relaxation of a slab, 5 runs (80 to 176 atoms): 49 to 734 s each on 16 vCPUs (AMD EPYC, Intel Xeon)."]}